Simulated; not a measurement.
{"property": "core-level binding energies and their shifts (XPS)", "surface": "bare AlN(10-10)", "species": "aniline (aniline), adsorbed whole. Its N is bonded to 1 Al of the surface. It donates 1 hydrogen bond.", "structure_from": "r²SCAN+rVV10 in our DFT code relaxed it, after a search with a learned potential. It's the lowest structure found in which the adsorbate stays whole, and its reactions, which may lead lower, weren't searched for. In that functional it lies at -2.33 eV from the clean slab and the free adsorbate.", "series": ["Core levels after adsorption of aniline on the bare nonpolar faces of hexagonal semiconductors, changing the compound", "Core levels after adsorption of aniline on AlN(10-10), changing how the surface is ended"], "slab": "The slab was cut from the bulk crystal, with 4 bilayers and a bare, relaxed back. The lowest 2 are held. Here its cell has 48 Al, 49 N, 6 C and 7 H in all, on 0.93 nm², which makes 1.08 of the added species per nm².", "definition": "A binding energy is the energy that takes one electron out of that atom's core shell, with the other electrons relaxed and the nuclei held, as in the main line of an X-ray photoelectron spectrum (XPS). It counts from the clean face's vacuum level, with the substrate's own lines held where they are on the clean face, as spectra are aligned in practice. A measured spectrum counts from the sample's Fermi level, and so lies several eV lower, so it's the distances between the lines here, the substrate's included, that compare with one. A shift is this line less the other, so that a positive one is a higher binding energy. Its initial-state part is the change in the depth of the shell's Kohn–Sham level without a hole, and its final-state part is the rest, which is negative where the hole is better screened. Satellites, multiplets and vibrations are left out.", "method": "Plane-wave PAW DFT in VASP 6.6.1, in r²SCAN, HSE06 and PBEsol, all on that one structure, with a cutoff of 450 eV, real-space projectors, Gaussian smearing of 0.05 eV, the Γ point, and the Coulomb kernel cut off across the vacuum. The PAW files are Al_GW, N_GW, C and H. Each energy is the difference of two self-consistent total energies, with and without the hole (ΔSCF). The hole is spherical and has no spin, and the rest of the core is frozen. The runs have no spin. The electron leaves the slab. Our own classical correction turns the thin slab, with a hole in every cell, into a thick solid with one hole. It treats the hole as a charge in a layered dielectric (after Komsa and Pasquarello, Phys. Rev. Lett. 110, 095505, 2013), whose permittivity is the slab's own answer to a field in r²SCAN. With a hole the bands' fillings are held, with few or no empty bands, so VASP's warnings of too few bands and of their order are expected. The energy is minimised until a step gains under 3 meV, or for at most 16 steps (twice, if those still gain over 30), in PBEsol from the ground state's orbitals, and then in each other functional from the last one's. That aims at the state which grows out of the ground state, though where the hole pulls an empty level down, electrons can drift into it. Charges are Bader's, from critic2, and count the hole's own. They're only a rough guide to a shift, since a hole makes its atom's basin swell, and the border between two atoms of one element moves easily. So a species' gain of Bader electrons overstates what the hole draws from the slab, most of all where its atom is bonded to the surface. A bond here is a distance within about 0.4 Å of the sum of two covalent radii.", "scale": "The calculation gives only differences, so each functional is made to match one measured line of each element, which no shift depends on: N 1s at 405.52 eV in NH3 gas (as given by Jana and Herbert, 2023); C 1s at 290.84 eV in CH4 gas (as given by Wang and Chong, 2025); Al 2p3/2 at 72.7 eV from the Fermi level in aluminium (as given by Preobrajenski et al., 2021), with HSE06 made to match r²SCAN on AlCl3 gas instead. ", "known_errors": "Our lab check was on OH, water and small molecules on oxides, half of them on TiO₂. r²SCAN missed 14 measured shifts between two lines of one element in one sample by 0.30 eV on average, or 11% of their mean size (HSE06 by 0.31 eV and PBEsol by 0.29 eV), and by 1.1 at most, and had the right sign in 14 of the 14 of 0.2 eV or more. It missed 4 distances between lines of unlike elements by 0.34 eV on average, or 0.16% (HSE06 by 0.26 eV and PBEsol by 0.53 eV), and by 0.5 at most. That met our own marks. It had no case like this one, with such a species on this sort of substrate, so these values' errors may be larger. The scale of Al is set in a metallic crystal, and carries over to other materials less well. On such scales r²SCAN's binding energies of gases were off from measurements by -0.1 to +0.1 eV for Sn, -1.2 to -0.3 eV for Ti, -1.1 to -0.3 eV for Cr, +0.3 to +0.4 eV for Fe and +0.2 to +0.9 eV for Co (at most 0.3%), and no other element was tested. A distance between such a line and another element's has that error too, and shifts between like compounds should be surer. On the molecules by which we chose the PAW files, r²SCAN's shifts differed on average from those of all-electron PySCF, whose whole core relaxes, by 0.04 eV for N (1%; 8 molecules; 0.02 eV in the final-state part alone), 0.05 eV for C (1%; 10 molecules; 0.03 eV in the final-state part alone) and 0.15 eV for Al (6%; 6 molecules; 0.09 eV in the final-state part alone). In tests on a few insulators and semiconductors, a line moved by 0.03 eV on average and 0.16 at most with the holes twice as far apart, at the same coverage (21 holes, in PBEsol); by 0.03 eV on average and 0.10 at most with a thicker slab (9 holes, in PBEsol); by 0.01 eV on average and 0.08 at most with a finer k-mesh (15 holes, in PBEsol); by 0.03 eV on average and 0.13 at most with a cutoff of 600 eV and exact projectors (9 holes, in r²SCAN). Between our thin slabs of one compound, the distance of the substrate's own lines from each other varies by up to about 0.4 eV (0.7 in SrTiO₃). No shift of a surface species from a free molecule was checked against measurements, and such a one also has the error of the face's vacuum level. The lines are for this coverage, and include the field of the species in the other cells. In three PBEsol tests outside metals, a quarter of the coverage moved a line by 0.14 to 0.37 eV, or 14 to 27% of the species' change to the vacuum level. A line also depends on its structure: bonds 0.02 Å shorter moved one molecule's Hf 4f by 0.22 eV.", "substrate": {"about": "Its own lines are of a hole on one atom near the clean slab's middle, which is only 4 Å under its outermost atoms, moved by their initial-state shifts to the mean of that element's atoms there.", "binding_energy_eV": {"Al 2p3/2": {"r²SCAN": 77.53, "HSE06": 77.4, "PBEsol": 77.48}, "N 1s": {"r²SCAN": 401.11, "HSE06": 401.12, "PBEsol": 401.35}}, "electronic_permittivity_in_the_slab's_middle_in_r²SCAN": 4.4, "change_of_the_vacuum_level_from_the_clean_face's_in_r²SCAN_eV": -1.19}, "lines": [{"line": "N 1s", "atom": "N1", "which_is": "N in aniline, bonded to 2 H and C, and to Al of the surface", "atoms_like_it_with_itself": 1, "bond_lengths_ang": {"H": [1.02, 1.05], "C": [1.43], "surface Al": [2.03]}, "hydrogen_bonds": ["donated to N, 1.97 Å from the H"], "height_over_the_clean_face's_outermost_heavy_atom_ang": 1.8, "binding_energy_eV": {"r²SCAN": 405.79, "HSE06": 405.83, "PBEsol": 405.75}, "shifts": [{"from": "the substrate's own line", "eV": {"r²SCAN": 4.68, "HSE06": 4.71, "PBEsol": 4.39}, "initial-state_part_in_r²SCAN_eV": 3.66, "final-state_part_in_r²SCAN_eV": 1.02}, {"from": "free aniline's N bonded to 2 H and C", "eV": {"r²SCAN": 0.51, "HSE06": 0.55, "PBEsol": 0.44}, "initial-state_part_in_r²SCAN_eV": 2.07, "final-state_part_in_r²SCAN_eV": -1.56}], "in_r²SCAN": {"bader_charge_without_and_with_the_hole_e": [-1.43, -1.33], "species'_gain_of_bader_electrons_with_the_hole": 0.19, "correction_for_the_hole's_images_already_included_eV": 3.67}}, {"line": "C 1s", "atom": "C2", "which_is": "C in aniline, bonded to 2 C and N", "atoms_like_it_with_itself": 1, "bond_lengths_ang": {"C": [1.39, 1.4], "N": [1.43]}, "height_over_the_clean_face's_outermost_heavy_atom_ang": 2.4, "rerun": "So r²SCAN and HSE06 were run again from r²SCAN's own ground state, which stops sooner, with less of that transfer, and those are the values here. Where a transfer is real, the first value may be the better one. PBEsol's correction for the images takes the new dipole too. At first r²SCAN gave 291.30 eV.", "doubt": "Its energy was slow to settle, probably as electrons drifted into a level that the hole pulls down. So every functional's value may include some or all of that transfer, and a measured line may be split, or lie higher. ", "binding_energy_eV": {"r²SCAN": 291.56, "HSE06": 291.66, "PBEsol": 291.53}, "shifts": [{"from": "free aniline's C bonded to N and 2 C", "eV": {"r²SCAN": 0.22, "HSE06": 0.25, "PBEsol": 0.13}, "initial-state_part_in_r²SCAN_eV": 1.75, "final-state_part_in_r²SCAN_eV": -1.53}], "in_r²SCAN": {"bader_charge_without_and_with_the_hole_e": [0.22, -0.89], "species'_gain_of_bader_electrons_with_the_hole": 0.24, "correction_for_the_hole's_images_already_included_eV": 3.77}}, {"line": "C 1s", "atom": "C3", "which_is": "C in aniline, bonded to H and 2 C", "atoms_like_it_with_itself": 5, "bond_lengths_ang": {"H": [1.08], "C": [1.39, 1.39]}, "height_over_the_clean_face's_outermost_heavy_atom_ang": 3.0, "binding_energy_eV": {"r²SCAN": 290.33, "HSE06": 290.41, "PBEsol": 290.33}, "shifts": [{"from": "free aniline's C bonded to H and 2 C (the one at 289.86 eV in r²SCAN, 1.39 and 1.40 Å from its heavy neighbours)", "eV": {"r²SCAN": 0.47, "HSE06": 0.5, "PBEsol": 0.37}, "initial-state_part_in_r²SCAN_eV": 1.71, "final-state_part_in_r²SCAN_eV": -1.24}], "in_r²SCAN": {"bader_charge_without_and_with_the_hole_e": [0.02, -1.24], "species'_gain_of_bader_electrons_with_the_hole": 0.21, "range_of_the_like_atoms'_initial-state_shifts_from_this_one_eV": [-0.12, 0.14], "correction_for_the_hole's_images_already_included_eV": 3.84}}, {"line": "Al 2p3/2", "atom": "Al4", "which_is": "surface Al bonded to 3 N, and to N of the species", "atoms_like_it_with_itself": 1, "bond_lengths_ang": {"N": [1.79, 1.87, 1.87], "species N": [2.03]}, "height_over_the_clean_face's_outermost_heavy_atom_ang": -0.1, "binding_energy_eV": {"r²SCAN": 77.86, "HSE06": 77.75, "PBEsol": 77.78}, "shifts": [{"from": "the substrate's own line", "eV": {"r²SCAN": 0.32, "HSE06": 0.35, "PBEsol": 0.3}, "initial-state_part_in_r²SCAN_eV": 0.21, "final-state_part_in_r²SCAN_eV": 0.11}], "in_r²SCAN": {"bader_charge_without_and_with_the_hole_e": [2.39, 2.67], "correction_for_the_hole's_images_already_included_eV": 3.4}}], "agreement_of_the_functionals": {"shifts_whose_sign_they_agree_on": 5, "shifts_whose_sign_they_disagree_on": 0, "their_mean_span": "0.14 eV, or 12% of the shifts' mean size"}, "clean_face's_top_atoms'_binding_energies_in_r²SCAN_eV": ["N bonded to 3 Al, 0.0 Å deep: 400.17", "Al bonded to 3 N, 0.2 Å deep: 78.31", "Al bonded to 4 N, 0.8 Å deep: 77.14", "N bonded to 4 Al, 0.8 Å deep: 401.69"], "structure": {"about": "In Å, with z along the outward normal. The atoms with lines are numbered, and the rest of the species and the slab's nearest atoms follow.", "cell_ang": [[10.556, 0.0, 0.0], [-4.685, 8.773, 0.0], [0.0, 0.0, 23.0]], "atoms": ["N1 0.00 0.00 0.00", "C2 -1.29 -0.12 0.61", "C3 -1.85 0.97 1.27", "Al4 -0.25 0.84 -1.83", "C -2.05 -1.29 0.41", "C -3.35 -1.35 0.92", "C -3.90 -0.27 1.58", "C -3.15 0.88 1.75", "H 0.46 -0.90 -0.28", "H 0.63 0.54 0.58", "H -1.62 -2.17 -0.08", "H -3.91 -2.27 0.79", "H -4.92 -0.31 1.94", "H -3.58 1.74 2.25", "H -1.28 1.89 1.35", "N -1.08 2.43 -1.76", "N -1.27 -0.51 -2.61", "N 1.46 0.94 -2.60", "N 7.13 6.79 -1.72", "N 4.43 5.31 -1.78", "Al -2.97 -0.59 -1.87", "Al 5.49 6.58 -2.57", "Al -2.70 2.19 -2.54", "Al 0.02 3.65 -2.53", "Al 8.23 8.05 -2.53", "Al -1.56 0.04 -4.42", "Al 1.16 1.49 -4.43", "Al 2.49 2.33 -2.00", "Al 2.76 5.12 -2.53", "Al -5.71 -2.05 -1.98", "N -3.99 -1.97 -2.59", "N -2.45 1.70 -4.42", "N 0.29 3.16 -4.41", "Al 7.97 5.25 -1.99", "N 0.09 0.23 -5.30", "Al 5.24 3.77 -2.00", "N -3.81 0.97 -1.77", "N 1.67 3.88 -1.75"]}, "run_times": ["the ground state of a slab in VASP, in PBEsol and then r²SCAN and then HSE06, with its answer to a field (110 atoms): 576 s on 16 vCPUs (AMD EPYC).", "a core hole of a slab in VASP, in PBEsol and then r²SCAN and then HSE06, 4 runs (110 atoms): 221 to 588 s each on 16 vCPUs (AMD EPYC, Intel Xeon).", "a core hole of a slab in VASP, in r²SCAN and then HSE06 (110 atoms): 954 s on 16 vCPUs (AMD EPYC)."]}